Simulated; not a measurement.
{"formula": "Hf2N", "space_group": "I4_1/amd", "property": "orbital make-up of the electronic states", "method": {"name": "r²SCAN, with Löwdin's projections of the states", "program": "our DFT code", "known_error": "In our tests on 61 crystals, our DFT code and VASP agreed within 0.05 eV on a centre and 1 point on a share nine times in ten, but another choice of orbitals often changes a share by 10 to 60% of itself, and typically moves a centre by 0.1 eV, or by 0.3 for an early metal's d and 0.7 for a metal's p."}, "notes": ["Our DFT code projects the states on free atoms' orbitals, made orthogonal by Löwdin's method, and our own script averages over energy, so counts and shares are approximate.", "A shell's centre is the mean energy of the middle 80% of its filled states, over all its element's atoms, and its marks are the means around their 10% and 90% points. Its count includes its share of the bonds, so a formally empty shell has one too.", "What a shell has below the lowest energy that is counted, as in the 2s bands of N, O and F, is left out, so its count can be short.", "Energies are from the Fermi level, and states are counted down to −12 eV. A shell may have gaps between its marks, so its centre is a mean and needn't be a level. Weight in a distant band can pull a mark far out, and the centre too.", "Densities of states are of both spins, and are converged to about 5%, except beside narrow peaks and in dips. Those at the Fermi level are averaged over about 0.1 eV, so beside a steep edge they take in its tail.", "The rest of the states lies in shells that aren't named, such as most elements' outer s, or in no orbital, as between the atoms. Most metals' empty p shells aren't projected on, so their neighbours' counts and shares take in part of that weight.", "These states are calculated without spin–orbit coupling, which would split Hf 5d."], "caution": "The crystal's structure or ground state is in some doubt; see the notes after the results.", "structure": {"origin_choice": 2, "cell": {"a": 4.457, "c": 9.388}, "sites": [["Hf", "8e", 0, 0.25, 0.111], ["N", "4a", 0, 0.75, 0.125]], "relaxed_in": "r²SCAN", "starting_structure": "a calculated one from the Alexandria database"}, "values": {"filled_shells": {"Hf 5d": {"electrons_per_atom": 2.8, "centre_eV": -2.56, "lower_mark_eV": -6.3, "upper_mark_eV": -0.6}, "N 2p": {"electrons_per_atom": 4.1, "centre_eV": -5.52, "lower_mark_eV": -6.9, "upper_mark_eV": -3.8}}, "states_at_the_fermi_level_per_eV_per_atom": 0.43, "mean_states_per_eV_per_atom_in_ranges_from_the_fermi_level": {"−1.5 to 0 eV": 0.54, "−0.3 to 0 eV": 0.36, "0 to 0.3 eV": 0.43, "0 to 1.5 eV": 0.53}, "shares_at_the_fermi_level_percent": {"Hf 5d": 87, "N 2p": 6, "the rest": 6}, "states_at_the_fermi_level_per_eV_per_atom_of_its_element": {"Hf 5d": 0.57, "N 2p": 0.084}}, "ground_state": {"method": "r²SCAN", "program": "our DFT code", "energy_above_hull_meV_per_atom": 40, "magnetic_order": "none"}, "notes_on_the_results": {"notes": ["Within 1.5 eV of the Fermi level the density of states, per eV and atom and averaged over about 0.1 eV, is highest (0.91) at −1.40 eV. It stays above half of that from −2.23 to −0.73 eV, which reaches beyond those 1.5 eV. Within 1.5 eV of the Fermi level it is lowest (0.35) at −0.20 eV.", "The remaining notes are on the crystal's structure and ground state.", "Another structure of this formula, one from OQMD in space group Pnnm, lies 34 meV per atom below the crystal."]}, "run_times": {"this_property": ["Our DFT code, r²SCAN single point with density of states (6 atoms, 9×9×9 k-mesh, 16×16×16 k-mesh for the density of states): 46 s on 4 vCPUs (AMD EPYC)."]}}